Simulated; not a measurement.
{"material": "amorphous Ca₀.₉B₀.₁O₁.₀₅ on GaN", "family": "amorphous insulators on GaN and silicon carbide", "design": {"channel": "GaN", "host": "Ca", "guest": "B", "share": 0.1, "nitrogen": 0}, "what": "one cell of amorphous Ca₀.₉B₀.₁O₁.₀₅", "formula": "Ca50B6O59", "method": "Quenched from the melt with the learned potential PET-MAD, which also gave the vibrations, and relaxed with its cell in r²SCAN (our DFT code). The gap with vibrations is from one snapshot, so its difference from the gap at rest is noisy. A gap is at Γ. It passes over one filled level for every 20 anions, and up to as many empty ones that are spread over fewer than ten atoms. Our DFT code is version 0.2.0, and VASP is version 6.6.1, in our patched build r10. PET-MAD gives forces in two ways, as the gradient of its energy and by a quicker direct prediction, which needn't agree with it. This cell was quenched with the gradient, and the glasses in the method's own check against measurements with the direct forces. The optical permittivity is from r²SCAN in VASP.", "check_against_measurements": {"summary": "Barriers for holes were compared with 18 photoemission values from three groups, mostly of simple oxides on GaN. A change of insulator within one group's values was 0.63 eV off, against 1.03 eV for predicting no change, but among the metal oxides alone it was hardly better than predicting no change. Barriers for electrons failed the same check (1.6 eV off, no better than no change), and oxynitrides, the interface's own dipole and the other properties are unchecked.", "properties": {"barrier for holes": {"bar": "missed, with an error in a change of 0.63 eV, where 0.5 was allowed and predicting no change gives 1.03", "least_change_taken_as_resolved": "0.65 eV"}}, "failed": {"barrier for electrons": "an error in a change of 1.63 eV, against a bar of 0.50 and 1.60 for predicting no change"}}, "known_limit": "Against 12 measured cases on GaN and SiC, ten of this method's conduction edges were within about 0.8 eV, as often high as low. MgO's was about 3 eV too low, and that of an oxide of Al and Ti 1.5 eV too high. So a change in the barrier for electrons between insulators was no better than predicting none.", "caveats": ["By our own rule, a cell is partly crystallised if its cations' strongest Bragg peak is over half a perfect crystal's. Glassy ones have 0.15 to 0.4 of it, and some lie between.", "The hybrid's gaps of these glasses can miss those of real films by about 2 eV either way. Silica's is 9.9 eV against a measured 8.9 (Afanas'ev and Stesmans, 2000), and MgO's barriers on GaN are 2.3 eV for holes and 0.1 for electrons, against a measured 1.2 and 2.8 (Supardan and colleagues, 2019)."], "quench_ps": 13.8, "partly_crystallised": false, "density_g_cm3": 2.84, "optical_permittivity_zz": 3.166, "gap_ev": {"r2scan": 3.388, "hse06": 4.342, "dielectric_dependent_pbe0": 5.639, "dielectric_dependent_pbe0_with_vibrations": 5.373}, "cations": {"B": {"anions_around": 3.0, "median_bond_angstrom": 1.382}, "Ca": {"anions_around": 5.24, "median_bond_angstrom": 2.344}}, "largest_force_left_ev_angstrom": 0.035, "structure_from_learned_potential": {"lattice_angstrom": [[12.058, 0.0, 0.0], [0.0, 12.058, 0.0], [0.0, 0.0, 12.058]], "sites_fractional": [["Ca", 0.6798, 0.0627, 0.4406], ["Ca", 0.5984, 0.2265, 0.7911], ["Ca", 0.6817, 0.6933, 0.4548], ["B", 0.0762, 0.3641, 0.2258], ["Ca", 0.045, 0.9006, 0.7245], ["O", 0.247, 0.6329, 0.2657], ["O", 0.6789, 0.7719, 0.1406], ["O", 0.0617, 0.9101, 0.9236], ["Ca", 0.7658, 0.4861, 0.8709], ["Ca", 0.1908, 0.0565, 0.9135], ["O", 0.3529, 0.4873, 0.7492], ["O", 0.3777, 0.2415, 0.6578], ["Ca", 0.5576, 0.4144, 0.0512], ["O", 0.1699, 0.3991, 0.2788], ["O", 0.8905, 0.914, 0.0286], ["O", 0.7128, 0.3747, 0.7296], ["O", 0.6601, 0.0465, 0.1589], ["O", 0.8723, 0.6371, 0.4773], ["O", 0.5375, 0.3352, 0.5854], ["B", 0.9305, 0.1096, 0.5995], ["O", 0.5016, 0.9011, 0.6622], ["Ca", 0.823, 0.8136, 0.8795], ["B", 0.9057, 0.6456, 0.3669], ["Ca", 0.381, 0.5644, 0.9289], ["Ca", 0.6184, 0.69, 0.9928], ["Ca", 0.351, 0.8948, 0.7699], ["Ca", 0.7305, 0.2636, 0.5735], ["O", 0.084, 0.7094, 0.7944], ["Ca", 0.621, 0.6161, 0.2347], ["Ca", 0.7875, 0.4323, 0.3249], ["O", 0.0534, 0.817, 0.5451], ["Ca", 0.5363, 0.7348, 0.7507], ["Ca", 0.1902, 0.6947, 0.4435], ["O", 0.4883, 0.2864, 0.9344], ["O", 0.5303, 0.738, 0.346], ["O", 0.3635, 0.977, 0.965], ["O", 0.2722, 0.8499, 0.3633], ["Ca", 0.1986, 0.9314, 0.5284], ["O", 0.4625, 0.3371, 0.203], ["Ca", 0.0411, 0.4584, 0.4418], ["O", 0.8623, 0.9376, 0.754], ["Ca", 0.3353, 0.3068, 0.8298], ["O", 0.2998, 0.783, 0.5995], ["Ca", 0.4433, 0.8241, 0.4889], ["Ca", 0.2317, 0.4081, 0.617], ["O", 0.2474, 0.2178, 0.9648], ["O", 0.2213, 0.5077, 0.0245], ["O", 0.5745, 0.5435, 0.8846], ["O", 0.0254, 0.0482, 0.5859], ["Ca", 0.1268, 0.824, 0.2297], ["Ca", 0.8898, 0.3225, 0.0958], ["O", 0.1453, 0.3195, 0.7584], ["Ca", 0.7749, 0.5135, 0.5971], ["O", 0.8263, 0.6296, 0.2858], ["O", 0.6805, 0.2534, 0.3855], ["O", 0.9405, 0.3959, 0.9253], ["Ca", 0.9953, 0.6622, 0.6294], ["Ca", 0.0825, 0.1151, 0.1722], ["O", 0.9998, 0.0785, 0.9985], ["Ca", 0.3828, 0.7448, 0.2213], ["O", 0.3678, 0.3478, 0.4894], ["O", 0.2611, 0.8629, 0.0959], ["Ca", 0.1002, 0.5712, 0.1808], ["O", 0.8743, 0.1833, 0.2239], ["O", 0.6841, 0.088, 0.873], ["Ca", 0.8394, 0.0019, 0.1992], ["Ca", 0.9854, 0.5907, 0.9055], ["O", 0.6443, 0.518, 0.3938], ["Ca", 0.3781, 0.2008, 0.0882], ["Ca", 0.5335, 0.3718, 0.388], ["Ca", 0.2503, 0.2468, 0.3785], ["O", 0.4748, 0.5888, 0.1108], ["O", 0.8134, 0.6469, 0.9631], ["O", 0.1084, 0.2926, 0.4939], ["Ca", 0.6716, 0.9686, 0.7246], ["O", 0.0432, 0.7039, 0.0762], ["O", 0.9748, 0.407, 0.2627], ["B", 0.4286, 0.3075, 0.5782], ["Ca", 0.4526, 0.0721, 0.5741], ["Ca", 0.861, 0.7315, 0.1266], ["Ca", 0.3504, 0.0106, 0.3145], ["O", 0.5092, 0.9893, 0.4128], ["O", 0.0165, 0.6599, 0.3398], ["O", 0.3511, 0.7278, 0.8529], ["Ca", 0.1275, 0.3544, 0.9567], ["O", 0.8709, 0.3828, 0.495], ["O", 0.2844, 0.0899, 0.482], ["O", 0.9121, 0.1815, 0.687], ["O", 0.7663, 0.9124, 0.3665], ["O", 0.1409, 0.5585, 0.5669], ["O", 0.7216, 0.3936, 0.1376], ["O", 0.6272, 0.1161, 0.6237], ["Ca", 0.9358, 0.9244, 0.444], ["B", 0.9847, 0.9638, 0.9874], ["B", 0.3559, 0.9213, 0.0651], ["Ca", 0.6057, 0.8953, 0.2609], ["O", 0.8966, 0.5428, 0.7358], ["O", 0.0166, 0.9644, 0.273], ["O", 0.6266, 0.635, 0.6268], ["O", 0.0759, 0.3014, 0.1326], ["O", 0.21, 0.0066, 0.7334], ["O", 0.2588, 0.1381, 0.2218], ["O", 0.6372, 0.8327, 0.872], ["Ca", 0.9348, 0.2307, 0.3977], ["Ca", 0.1706, 0.1659, 0.6304], ["O", 0.4438, 0.9212, 0.1391], ["Ca", 0.6736, 0.2194, 0.2069], ["Ca", 0.863, 0.0973, 0.8491], ["Ca", 0.1747, 0.7609, 0.9572], ["Ca", 0.3293, 0.4785, 0.1874], ["Ca", 0.5416, 0.4817, 0.7084], ["Ca", 0.2469, 0.6498, 0.7116], ["Ca", 0.9631, 0.3609, 0.7294], ["Ca", 0.5958, 0.9798, 0.0002], ["O", 0.8548, 0.106, 0.5124]]}, "structure_after_r2scan": {"lattice_angstrom": [[11.956, 0.079, 0.027], [0.079, 12.554, -0.06], [0.027, -0.06, 11.735]], "sites_fractional": [["Ca", 0.678, 0.0695, 0.4334], ["Ca", 0.5986, 0.2252, 0.7939], ["Ca", 0.6709, 0.6739, 0.4635], ["B", 0.079, 0.3691, 0.2276], ["Ca", 0.0448, 0.9005, 0.7214], ["O", 0.2429, 0.6444, 0.2629], ["O", 0.6761, 0.7711, 0.1384], ["O", 0.0691, 0.9106, 0.9213], ["Ca", 0.7689, 0.4847, 0.8835], ["Ca", 0.1974, 0.0546, 0.9148], ["O", 0.3521, 0.487, 0.7495], ["O", 0.3853, 0.2364, 0.6629], ["Ca", 0.5553, 0.4174, 0.0551], ["O", 0.17, 0.4098, 0.2823], ["O", 0.8929, 0.9095, 0.0245], ["O", 0.7224, 0.371, 0.738], ["O", 0.6599, 0.0461, 0.1602], ["O", 0.8645, 0.6259, 0.4826], ["O", 0.5403, 0.3361, 0.5921], ["B", 0.9323, 0.1106, 0.6012], ["O", 0.5005, 0.9013, 0.6595], ["Ca", 0.8252, 0.8088, 0.8742], ["B", 0.8992, 0.6393, 0.37], ["Ca", 0.3798, 0.5651, 0.9326], ["Ca", 0.6184, 0.691, 0.9874], ["Ca", 0.3467, 0.8884, 0.7672], ["Ca", 0.7274, 0.2629, 0.5735], ["O", 0.0823, 0.7107, 0.7924], ["Ca", 0.6196, 0.622, 0.2339], ["Ca", 0.783, 0.4324, 0.322], ["O", 0.0507, 0.8186, 0.5409], ["Ca", 0.5334, 0.7389, 0.7454], ["Ca", 0.1869, 0.7009, 0.4437], ["O", 0.4884, 0.2938, 0.9357], ["O", 0.5325, 0.741, 0.3509], ["O", 0.3706, 0.9705, 0.9593], ["O", 0.2744, 0.8539, 0.362], ["Ca", 0.1948, 0.937, 0.5243], ["O", 0.4512, 0.3454, 0.2054], ["Ca", 0.0384, 0.4589, 0.4431], ["O", 0.8597, 0.9354, 0.7509], ["Ca", 0.3346, 0.3119, 0.829], ["O", 0.2971, 0.7842, 0.6012], ["Ca", 0.4384, 0.8333, 0.4846], ["Ca", 0.2305, 0.4113, 0.6151], ["O", 0.2468, 0.215, 0.9569], ["O", 0.2217, 0.5016, 0.0266], ["O", 0.577, 0.5369, 0.8963], ["O", 0.0264, 0.0479, 0.5829], ["Ca", 0.129, 0.8274, 0.2256], ["Ca", 0.896, 0.3233, 0.0969], ["O", 0.1447, 0.325, 0.7555], ["Ca", 0.7777, 0.5057, 0.6055], ["O", 0.8191, 0.629, 0.2862], ["O", 0.6794, 0.2545, 0.3804], ["O", 0.9457, 0.4018, 0.9317], ["Ca", 0.9945, 0.6629, 0.6265], ["Ca", 0.081, 0.1169, 0.1751], ["O", 0.9993, 0.0695, 0.0026], ["Ca", 0.3842, 0.7472, 0.2191], ["O", 0.3688, 0.3392, 0.4925], ["O", 0.2625, 0.8653, 0.0917], ["Ca", 0.0963, 0.5743, 0.1826], ["O", 0.8787, 0.1833, 0.2194], ["O", 0.6777, 0.0841, 0.8745], ["Ca", 0.8439, 0.0063, 0.1929], ["Ca", 0.9896, 0.5891, 0.9044], ["O", 0.6344, 0.5139, 0.389], ["Ca", 0.3759, 0.2138, 0.0882], ["Ca", 0.531, 0.3693, 0.3857], ["Ca", 0.2529, 0.2471, 0.3735], ["O", 0.4714, 0.5924, 0.1157], ["O", 0.8145, 0.6483, 0.9625], ["O", 0.1056, 0.292, 0.4883], ["Ca", 0.6679, 0.9698, 0.7222], ["O", 0.0447, 0.7064, 0.0775], ["O", 0.9737, 0.4115, 0.2588], ["B", 0.4325, 0.3033, 0.5831], ["Ca", 0.4485, 0.0712, 0.5765], ["Ca", 0.8599, 0.7348, 0.129], ["Ca", 0.3498, 0.0103, 0.3079], ["O", 0.5085, 0.9907, 0.4106], ["O", 0.0108, 0.6519, 0.3447], ["O", 0.3541, 0.7241, 0.8533], ["Ca", 0.1299, 0.3538, 0.959], ["O", 0.8673, 0.3806, 0.496], ["O", 0.2809, 0.0911, 0.4791], ["O", 0.9192, 0.1763, 0.6956], ["O", 0.7723, 0.9274, 0.3576], ["O", 0.144, 0.5618, 0.564], ["O", 0.7235, 0.3867, 0.1326], ["O", 0.6251, 0.1168, 0.6217], ["Ca", 0.9355, 0.9342, 0.4437], ["B", 0.9882, 0.9593, 0.9866], ["B", 0.3597, 0.918, 0.0616], ["Ca", 0.6103, 0.8944, 0.2629], ["O", 0.9042, 0.5388, 0.7364], ["O", 0.0221, 0.9672, 0.2713], ["O", 0.6253, 0.6238, 0.6373], ["O", 0.0834, 0.2974, 0.1406], ["O", 0.2125, 0.006, 0.7285], ["O", 0.2623, 0.1381, 0.2167], ["O", 0.6388, 0.8307, 0.8673], ["Ca", 0.9349, 0.2353, 0.3991], ["Ca", 0.1684, 0.1678, 0.63], ["O", 0.4468, 0.915, 0.1389], ["Ca", 0.682, 0.2155, 0.1975], ["Ca", 0.8596, 0.0866, 0.8532], ["Ca", 0.1731, 0.7631, 0.9552], ["Ca", 0.3275, 0.4887, 0.1951], ["Ca", 0.5429, 0.478, 0.7181], ["Ca", 0.2494, 0.6486, 0.7091], ["Ca", 0.957, 0.3565, 0.735], ["Ca", 0.5916, 0.9737, 0.0002], ["O", 0.8549, 0.1137, 0.5132]]}, "run_times": ["r²SCAN and HSE06 on the channel's crystal in our DFT code (4 atoms): 11 s on 16 vCPUs (Intel Xeon).", "melt and quench of the insulator on the channel with PET-MAD, 10 runs (298 atoms): 792 to 4,414 s each on 16 vCPUs (AMD EPYC, Intel Xeon).", "r²SCAN relaxation of the stack in our DFT code, 10 runs (388 atoms): 609 to 1,426 s each on 16 vCPUs (AMD EPYC, Intel Xeon).", "melt, quench and vibrations of the glass with PET-MAD, on its energy's gradient, 6 runs (115 atoms): 1,707 to 3,964 s each on 4 vCPUs (AMD EPYC, Intel Xeon).", "r²SCAN relaxation of the glass in our DFT code, 6 runs (115 atoms): 150 to 309 s each on 16 vCPUs (AMD EPYC).", "levels of the glass in our DFT code, once with HSE06 and twice with dielectric-dependent PBE0, 6 runs (115 atoms): 280 to 921 s each on 16 vCPUs (AMD EPYC, Intel Xeon)."]}